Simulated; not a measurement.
{"formula": "Cs2Pt(CN)4Cl2", "space_group": "C2/c", "property": "orbital make-up of the electronic states", "method": {"name": "r²SCAN, with Löwdin's projections of the states", "program": "our DFT code", "known_error": "In our tests on 61 crystals, our DFT code and VASP agreed within 0.05 eV on a centre and 1 point on a share nine times in ten, but another choice of orbitals often changes a share by 10 to 60% of itself, and typically moves a centre by 0.1 eV, or by 0.3 for an early metal's d and 0.7 for a metal's p."}, "notes": ["Our DFT code projects the states on free atoms' orbitals, made orthogonal by Löwdin's method, and our own script averages over energy, so counts and shares are approximate.", "A shell's centre is the mean energy of the middle 80% of its filled states, over all its element's atoms, and its marks are the means around their 10% and 90% points. Its count includes its share of the bonds, so a formally empty shell has one too.", "What a shell has below the lowest energy that is counted, as in the 2s bands of N, O and F, is left out, so its count can be short.", "Energies are from the valence-band top, and states are counted down to −12 eV, or −17 for Cs 5p. A shell may have gaps between its marks, so its centre is a mean and needn't be a level. Weight in a distant band can pull a mark far out, and the centre too.", "The shares of the highest filled and the lowest empty state are means over any states that are degenerate with them. Those within 0.3 eV can differ, since a flatter band nearby can outweigh that state.", "The rest of the states lies in shells that aren't named, such as most elements' outer s, or in no orbital, as between the atoms. Most metals' empty p shells aren't projected on, so their neighbours' counts and shares take in part of that weight.", "The empty d shell of Cs isn't projected on, so the other atoms' shares take in part of that weight.", "These states are calculated without spin–orbit coupling, which would split Cs 5p and Pt 5d.", "The remaining notes are on the crystal's structure and ground state.", "In our tests on compounds of Rh, Ir, Pd, Pt or Au with oxygen or a halogen, the gap in r²SCAN was typically 30 to 50% narrower than HSE06's, which may itself be too wide."], "structure": {"cell": {"a": 18.145, "b": 7.351, "c": 12.287, "beta": 132.38}, "sites": [["Cs", "8f", 0.176, 0.4966, 0.04], ["Pt", "4a", 0, 0, 0], ["C", "8f", 0.0627, 0.1794, 0.6645], ["C", "8f", 0.1208, 0.0233, 0.5251], ["N", "8f", 0.1011, 0.2851, 0.7586], ["N", "8f", 0.1918, 0.0437, 0.5437], ["Cl", "8f", 0.0758, 0.244, 0.1688]], "relaxed_in": "r²SCAN", "starting_structure": "a calculated one from the Open Quantum Materials Database"}, "values": {"filled_shells": {"Cs 5p": {"electrons_per_atom": 6.0, "centre_eV": -5.62, "lower_mark_eV": -5.7, "upper_mark_eV": -4.9}, "Pt 5d": {"electrons_per_atom": 8.1, "centre_eV": -3.87, "lower_mark_eV": -7.5, "upper_mark_eV": -0.5}, "C 2p": {"electrons_per_atom": 2.6, "centre_eV": -2.62, "lower_mark_eV": -6.6, "upper_mark_eV": -0.9}, "N 2p": {"electrons_per_atom": 3.6, "centre_eV": -1.64, "lower_mark_eV": -3.4, "upper_mark_eV": -0.8}, "Cl 3p": {"electrons_per_atom": 5.4, "centre_eV": -1.1, "lower_mark_eV": -4.0, "upper_mark_eV": -0.1}}, "shares_within_0.3_eV_of_the_valence_band_top_percent": {"Cl 3p": 77, "Pt 5d": 19, "N 2p": 2, "C 2p": 1, "the rest": 2}, "shares_within_0.3_eV_of_the_conduction_band_bottom_percent": {"Cl 3p": 45, "Pt 5d": 34, "C 2p": 4, "N 2p": 1, "the rest": 15}, "shares_of_the_highest_filled_state_percent": {"Cl 3p": 75, "Pt 5d": 20, "N 2p": 2, "C 2p": 1, "the rest": 1}, "shares_of_the_lowest_empty_state_percent": {"Cl 3p": 43, "Pt 5d": 34, "C 2p": 3, "the rest": 19}}, "ground_state": {"method": "r²SCAN", "program": "our DFT code", "energy_above_hull_meV_per_atom": 345, "magnetic_order": "none"}, "notes_on_the_results": {"notes": ["The highest energy at which Cs 5p holds most of the states is −5.51 eV, and the next band begins 0.65 eV above that."]}, "run_times": {"this_property": ["Our DFT code, r²SCAN single point with density of states (26 atoms, 4×4×4 k-mesh, 9×9×9 k-mesh for the density of states): 96 s on 16 vCPUs (AMD EPYC)."]}}